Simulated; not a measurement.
{"formula": "TlCuSc2S4", "space_group": "Cmcm", "property": "spin–orbit splittings at the band edges", "method": {"name": "r²SCAN with spin–orbit coupling", "program": "dft", "known_error": "In our tests on 11 semiconductors with no atom heavier than tellurium, r²SCAN's split-off energies were typically 5% under the measured ones (in Carrier and Wei, arXiv:cond-mat/0403409), while its gaps are usually too narrow, and its spin splittings have had only one test against measurement (Sakano et al., arXiv:1205.3005)."}, "notes": ["The bands, and so the gap, were made self-consistent with spin–orbit coupling, with no atom moved.", "The crystal has an inversion, which with time reversal keeps every level twofold, so no band's spins are split.", "Coordinates of k are in the reciprocal axes of the conventional cell.", "The remaining notes are on the crystal's structure and ground state.", "r²SCAN puts Cu's and Ag's filled d levels too high, so such a compound's gap is typically 0.6 to 1.1 eV too narrow, and can close."], "structure": {"cell": {"a": 3.776, "b": 13.07, "c": 13.286}, "sites": [["Tl", "4c", 0, 0.1105, 0.25], ["Cu", "4c", 0, 0.8305, 0.25], ["Sc", "8f", 0, 0.3675, 0.0638], ["S", "4a", 0, 0, 0], ["S", "4c", 0, 0.4289, 0.25], ["S", "8f", 0, 0.2589, 0.6032]], "relaxed_in": "r²SCAN", "starting_structure": "a calculated one from the Alexandria database"}, "values": {"r²SCAN_gap_without_the_coupling_eV": 0.68, "r²SCAN_gap_with_the_coupling_eV": 0.67, "valence_top_at": "Γ", "conduction_bottom_at": "zone-boundary point k = (0, 1, 0)", "valence_spin_splitting_meV": 0, "valence_spin_splitting_coefficient_α_eV_Å": 0, "conduction_spin_splitting_meV": 0, "conduction_spin_splitting_coefficient_α_eV_Å": 0}, "ground_state": {"method": "r²SCAN", "program": "dft", "energy_above_hull_meV_per_atom": 24, "magnetic_order": "none"}, "notes_on_the_results": {"notes": ["Without the coupling, neither edge is a threefold level that lies clear of the other bands, so no split-off energy is given."]}, "run_times": {"this_property": ["r²SCAN+SOC single point with band energies (16 atoms, 48 k-points, with a search for the band edges over many further k-points): 9 s on 16 vCPUs (AMD EPYC)."]}}